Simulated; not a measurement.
{"subject": "a clean grain boundary", "material": "Rh (fcc)", "boundary": "Σ19 (116)[1-10] symmetric tilt boundary", "method": "Plane-wave PAW DFT in our DFT code, at 0 K, without vibrations or spin–orbit coupling. The cell is a periodic bicrystal of 140 atoms, with two equivalent boundaries about 22 Å apart. r²SCAN relaxed its atoms (to 0.01 eV/Å, from a shaken start in place of the program's test for saddles) and its third vector, with the other two held at r²SCAN's bulk lattice. The boundary's energy is the bicrystal's excess over the perfect crystal, on the same k-points in the plane. The work of separation is the energy to part one boundary into two faces in the same repeat, so it has no plastic work and no larger reconstruction. The faces are as the cut leaves them, and may keep part of the boundary. r²SCAN relaxed the faces on a coarser mesh, and their energy is on the bicrystal's. The values in PBEsol and RPBE are single points on r²SCAN's structures, scaled evenly to each method's own bulk volume. The bicrystal's mesh has 80 k-points, a Gaussian smearing of 0.15 eV is extrapolated to none, and the smooth cutoff's middle is 450 eV in r²SCAN, 450 eV in PBEsol and 450 eV in RPBE. The search for lower electronic states was on for these energies.", "search": "Potentials only proposed the structures. 2,592 trials, many with annealing, varied the grains' slide and the boundary's number of atoms, in repeats of up to 2 coincidence cells. Most ran on the learned potential NEP89, and the learned potential PET-MAD ranked the best. The first two searches, which were independent, ended on the same energy. r²SCAN relaxed 4 candidates, and this is the lowest that ended soundly, or the simplest within 0.003 J/m² plus 0.7% of it. The cut is the weakest that the potential found among 64 flat and wavy ones, with the two weakest compared in r²SCAN.", "lab_check": "This sort missed its lab check, of clean boundaries in metals. The median of three of our higher-energy boundaries stood for a polycrystal. The energies were measured hot, and ours are at 0 K. Works of separation are unchecked.", "our_tests": "These are of samples from all our crystals. Of 62 boundaries searched again, about three times as long and from other seeds, 4 fell by 3 to 5% in energy and no other by over 1%. In 30, grains 1.7 times as thick changed the energy by 1.3% on average (at most 6.5%), and the excess volume by 0.03 Å (10% of its mean). Relaxing 13 again, with no symmetry and the program's own tolerances and test for saddles, left 12 within 0.5%, while one grain of the other transformed. On six, VASP's r²SCAN was within 3% of our DFT code's in the work of separation, and in the energy within 4%, or 0.003 J/m² for a twin of 0.02.", "geometry": {"relation": "The upper grain is the lower one turned by 180° about the boundary's normal.", "disorientation_deg": 26.5, "lower_grain's_directions": {"x": "[1-10]", "y": "[33-1]"}, "r²SCAN_lattice_constants_A": [3.801, 3.801, 3.801], "in_series": ["symmetric tilt about [1-10], at 26.5° (the tilt angle, which is 0° on (001))"]}, "boundary_energy_J_m2": {"r²SCAN": 1.414, "PBEsol": 1.53, "RPBE": 1.258}, "work_of_separation_J_m2": {"r²SCAN": 4.2, "PBEsol": 4.57, "RPBE": 3.33}, "agreement": "The methods agree on the sign of the boundary's energy, and span 19% of r²SCAN's value. The methods agree on the sign of the work of separation, and span 30% of r²SCAN's value.", "r²SCAN_plain_faces": {"about": "r²SCAN relaxed the perfect crystal's slab, 14 Å thick or more and in its smallest repeat, at the flat cut on this plane that the potential found weakest. Where the grains' planes differ, it's the mean of their two slabs. The work to those faces is the work of that cleaving less the boundary's energy.", "work_of_cleaving_the_perfect_crystal_J_m2": 5.45, "work_of_separation_to_those_faces_J_m2": 4.04}, "r²SCAN_form": {"about": "A bond joins atoms within 3.24 Å. An atom is disturbed if its nearest shells, of twelve or more atoms, lie, as a root mean square, over a tenth of the shortest bond from their places in either grain. A hole's radius is the distance from its middle to the nearest nucleus. Counts are for one boundary.", "excess_volume_A3_per_A2": 0.26, "repeat_in_coincidence_cells": 1, "repeat's_area_A2": 44.5, "the_boundary's_plane_is": "a glide plane", "disturbed_atoms_per_nm2": 44.9, "net_bonds_missing_per_nm2": 9.0, "bonds_cut_in_separation_per_nm2": 51.7, "shortest_distances_A": {"bicrystal": {"Rh–Rh": 2.49}, "bulk": {"Rh–Rh": 2.69}}, "roomiest_hole's_radius_A": {"bicrystal": 2.12, "bulk": 1.9}}, "r²SCAN_sites": {"about": "The 11 most disturbed of the boundary's unlike sites, and then the bulk's.", "columns": ["element", "height_over_the_boundary_A", "in_each_repeat", "bonds", "shortest_bond_A", "mean_bond_A", "voronoi_volume_A3", "bader_charge_e"], "rows": [["Rh", 1.0, 2, 12, 2.69, 2.81, 15.9, 0.03], ["Rh", 0.28, 2, 11, 2.49, 2.66, 13.7, -0.01], ["Rh", 0.88, 2, 12, 2.6, 2.72, 14.1, -0.03], ["Rh", 2.21, 2, 12, 2.5, 2.71, 13.9, -0.01], ["Rh", 0.64, 2, 12, 2.61, 2.7, 13.8, -0.02], ["Rh", 2.0, 2, 11, 2.49, 2.66, 13.7, 0.0], ["Rh", 3.06, 2, 11, 2.59, 2.68, 14.2, 0.0], ["Rh", 1.23, 2, 11, 2.56, 2.68, 14.4, 0.0], ["Rh", 3.7, 2, 11, 2.59, 2.67, 14.1, 0.01], ["Rh", 2.19, 2, 13, 2.69, 2.81, 15.2, -0.01], ["Rh", 3.98, 2, 12, 2.6, 2.7, 13.9, 0.02], ["Rh", "bulk", null, 12, 2.69, 2.69, 13.7, 0.0]]}, "r²SCAN_other_forms": [{"repeat_in_coincidence_cells": 1, "boundary_energy_J_m2": 1.45, "excess_volume_A3_per_A2": 0.31}, {"repeat_in_coincidence_cells": 1, "boundary_energy_J_m2": 1.469, "excess_volume_A3_per_A2": 0.28}], "r²SCAN_structure": {"about": "The relaxed bicrystal, in Cartesian Å. One boundary lies at z = 21.84, and the other at about 0.", "cell": [[2.687, 0.0, 0.0], [0.0, 16.567, 0.0], [0.0, 0.0, 43.682]], "atoms": ["Rh 0.67 12.20 0.28", "Rh 2.02 5.96 0.64", "Rh 0.67 15.97 0.88", "Rh 2.02 1.87 1.00", "Rh 2.02 8.56 1.23", "Rh 2.02 11.00 2.00", "Rh 2.02 13.79 2.19", "Rh 0.67 4.07 2.21", "Rh 0.67 6.75 2.79", "Rh 2.02 16.43 3.06", "Rh 0.67 9.29 3.44", "Rh 2.02 2.37 3.70", "Rh 0.67 12.03 3.98", "Rh 2.02 5.00 4.31", "Rh 0.67 14.62 4.49", "Rh 2.02 7.59 4.97", "Rh 0.67 0.65 5.22", "Rh 2.02 10.26 5.54", "Rh 0.67 3.26 5.85", "Rh 2.02 12.89 6.09", "Rh 0.67 5.87 6.48", "Rh 2.02 15.46 6.72", "Rh 0.67 8.51 7.08", "Rh 2.02 1.51 7.39", "Rh 0.67 11.14 7.68", "Rh 2.02 4.13 8.00", "Rh 0.67 13.73 8.29", "Rh 2.02 6.76 8.62", "Rh 0.67 16.33 8.90", "Rh 2.02 9.39 9.23", "Rh 0.67 2.39 9.54", "Rh 2.02 12.00 9.84", "Rh 0.67 5.01 10.16", "Rh 2.02 14.60 10.45", "Rh 0.67 7.64 10.77", "Rh 2.02 0.64 11.07", "Rh 0.67 10.25 11.39", "Rh 2.02 3.27 11.68", "Rh 0.67 12.85 12.00", "Rh 2.02 5.90 12.30", "Rh 0.67 15.46 12.61", "Rh 2.02 8.52 12.94", "Rh 0.67 1.52 13.22", "Rh 2.02 11.12 13.55", "Rh 0.67 4.15 13.84", "Rh 2.02 13.71 14.16", "Rh 0.67 6.77 14.45", "Rh 2.02 16.34 14.76", "Rh 0.67 9.39 15.12", "Rh 2.02 2.42 15.36", "Rh 0.67 11.96 15.75", "Rh 2.02 5.03 15.99", "Rh 0.67 14.58 16.30", "Rh 2.02 7.63 16.62", "Rh 0.67 0.69 16.88", "Rh 2.02 10.23 17.35", "Rh 0.67 3.28 17.53", "Rh 2.02 12.82 17.87", "Rh 0.67 5.91 18.15", "Rh 2.02 15.56 18.40", "Rh 0.67 8.42 18.78", "Rh 2.02 1.54 19.05", "Rh 2.02 4.21 19.63", "Rh 0.67 11.06 19.65", "Rh 0.67 13.85 19.84", "Rh 0.67 16.29 20.61", "Rh 0.67 6.41 20.84", "Rh 2.02 8.88 20.96", "Rh 0.67 2.33 21.20", "Rh 2.02 12.65 21.56", "Rh 2.02 4.37 22.12", "Rh 0.67 10.61 22.48", "Rh 2.02 0.60 22.72", "Rh 0.67 14.69 22.84", "Rh 0.67 8.01 23.07", "Rh 0.67 5.57 23.84", "Rh 0.67 2.77 24.03", "Rh 2.02 12.50 24.05", "Rh 2.02 9.82 24.63", "Rh 0.67 0.14 24.90", "Rh 2.02 7.27 25.28", "Rh 0.67 14.19 25.54", "Rh 2.02 4.53 25.82", "Rh 0.67 11.56 26.15", "Rh 2.02 1.95 26.33", "Rh 0.67 8.97 26.81", "Rh 2.02 15.91 27.06", "Rh 0.67 6.30 27.38", "Rh 2.02 13.31 27.69", "Rh 0.67 3.67 27.94", "Rh 2.02 10.70 28.33", "Rh 0.67 1.11 28.56", "Rh 2.02 8.05 28.93", "Rh 0.67 15.05 29.23", "Rh 2.02 5.43 29.52", "Rh 0.67 12.44 29.84", "Rh 2.02 2.83 30.13", "Rh 0.67 9.81 30.47", "Rh 2.02 0.23 30.74", "Rh 0.67 7.18 31.08", "Rh 2.02 14.18 31.38", "Rh 0.67 4.57 31.68", "Rh 2.02 11.55 32.00", "Rh 0.67 1.97 32.29", "Rh 2.02 8.92 32.61", "Rh 0.67 15.93 32.91", "Rh 2.02 6.31 33.23", "Rh 0.67 13.30 33.53", "Rh 2.02 3.71 33.85", "Rh 0.67 10.67 34.14", "Rh 2.02 1.10 34.45", "Rh 0.67 8.05 34.79", "Rh 2.02 15.04 35.06", "Rh 0.67 5.45 35.40", "Rh 2.02 12.41 35.68", "Rh 0.67 2.85 36.00", "Rh 2.02 9.80 36.30", "Rh 0.67 0.23 36.60", "Rh 2.02 7.18 36.96", "Rh 0.67 14.15 37.20", "Rh 2.02 4.61 37.59", "Rh 0.67 11.54 37.83", "Rh 2.02 1.98 38.14", "Rh 0.67 8.94 38.47", "Rh 2.02 15.88 38.72", "Rh 0.67 6.33 39.19", "Rh 2.02 13.29 39.37", "Rh 0.67 3.75 39.71", "Rh 2.02 10.66 39.99", "Rh 0.67 1.01 40.24", "Rh 2.02 8.14 40.62", "Rh 0.67 15.03 40.89", "Rh 0.67 12.35 41.47", "Rh 2.02 5.51 41.49", "Rh 2.02 2.72 41.68", "Rh 2.02 0.27 42.45", "Rh 2.02 10.16 42.68", "Rh 0.67 7.69 42.80", "Rh 2.02 14.24 43.04", "Rh 0.67 3.92 43.40"]}, "run_times": ["search for the boundary's low forms, on the learned potential NEP89 (in LAMMPS) and the learned potential PET-MAD, 2 runs: 1,503 to 1,516 s each on 16 vCPUs (AMD EPYC).", "r²SCAN relaxation of the bulk, in our DFT code (1 atoms): 15 s on 16 vCPUs (AMD EPYC).", "r²SCAN relaxation of one form of the boundary, with single points of it and of the perfect crystal, in our DFT code, 4 runs (140 atoms): 33 to 49 s each on one H100.", "r²SCAN single points of the bicrystal and the perfect crystal, in our DFT code (71 atoms): 2,607 s on 32 vCPUs (AMD EPYC).", "search for the weakest cut, on the learned potential PET-MAD (140 atoms): 152 s on 16 vCPUs (AMD EPYC).", "r²SCAN relaxation and single point of the cleaved cell, in our DFT code, 3 runs (46 to 140 atoms): 96 to 387 s each on one H100.", "PBEsol relaxation of the bulk, in our DFT code (1 atoms): 12 s on 16 vCPUs (AMD EPYC).", "PBEsol single points of the bicrystal and the perfect crystal, in our DFT code (71 atoms): 83 s on one H100.", "PBEsol single point of the cleaved cell, in our DFT code (140 atoms): 51 s on one H100.", "RPBE relaxation of the bulk, in our DFT code (1 atoms): 13 s on 16 vCPUs (AMD EPYC).", "RPBE single points of the bicrystal and the perfect crystal, in our DFT code (71 atoms): 90 s on one H100.", "RPBE single point of the cleaved cell, in our DFT code (140 atoms): 53 s on one H100.", "r²SCAN single points of the bicrystal and the perfect crystal, in our DFT code, 2 runs (71 to 140 atoms): 156 to 378 s each on one H100.", "search for the perfect crystal's weakest flat cut, on the learned potential PET-MAD (46 atoms): 32 s on 8 vCPUs (AMD EPYC)."]}